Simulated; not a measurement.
{"series": "Mo(PhEt)* + O* → Mo* + cyclo[C(CH2CH3)(O)CHCHCHCHCH]* (PhEt is ethylbenzene, C8H10), on the clean faces of conductors", "what_changes": "the face", "about": "These values are gathered from the members' own records, and the series may have further members that aren't given here. A pair of members is compared in the methods that have both. The methods disagree on it if two put it in opposite orders, each by more than any stated margin, and it's otherwise too close to tell if one is within that margin. Signs are counted likewise. A percentage is null where the mean size is within the margin. Agreement between methods doesn't show that they're right.", "quantities": [{"quantity": "the reaction's energy, in eV", "methods_and_checks": ["Plane-wave PAW DFT. rev-vdW-DF2 made the structures and vibrations, from starts that learned potentials proposed, and r²SCAN+rVV10, optB88-vdW and RPBE are single points on those structures. optB88-vdW is close kin to rev-vdW-DF2, so their agreement shows little, and RPBE has no dispersion, so it binds large fragments too weakly. A star marks what is adsorbed. Each fragment is alone in its cell on a clean face, where a film that grows is crowded and rough. Energies are electronic, with no zero-point energy unless they say so. Against 9 binding energies of H, O and small molecules on Ru, Rh and Ir, derived from measurements, the mean absolute error was 0.33 eV (29% of the mean size) in rev-vdW-DF2, 0.49 (43%) in r²SCAN+rVV10, 0.33 (29%) in optB88-vdW and 0.29 (25%) in RPBE. In rev-vdW-DF2, all of them were too strong. RPBE's error is mostly that of NH₃ and two alkanes, which it binds too weakly or not at all. In rev-vdW-DF2, 7 differences between them of over 0.2 eV (0.61 on average) were 25% off, and 100% had the right sign. So rev-vdW-DF2 missed our pass mark (0.2 eV and 25%, with differences under 50% off and 85% right in sign). Trends between faces are barely tested. No measured case had a halogen, a precursor or a large ligand, or was on Mo or a compound. In all 26 whole reactions that were checked against tabulated enthalpies (of metal halides, carbonyls and RuO₄), all four methods put the way from the gaseous precursor to the film too far uphill, by a mean 1.6 to 1.9 eV a molecule (47% to 57% of the mean size). Their spread doesn't show this error, and how it's shared among the steps is unknown."], "members": [{"member": "Mo(110)", "note": "Mo(PhEt)* has a ring that lies on the slab, and holds its Mo by only one carbon, so it's well on the way to splitting.", "rev-vdW-DF2": 1.83, "r²SCAN+rVV10": 1.91, "optB88-vdW": 1.81, "RPBE": 1.74}, {"member": "Mo(321)", "note": "Mo(PhEt)* has a ring that lies on the slab, and holds its Mo by only one carbon, so it's well on the way to splitting.", "rev-vdW-DF2": 1.69, "r²SCAN+rVV10": 1.83, "optB88-vdW": 1.63, "RPBE": 1.46}], "agreement": {"margin": 0.05, "all methods but RPBE": {"on_each_member's_sign": {"agree": 2, "disagree": 0}, "on_each_pair's_order": {"agree": 1, "disagree": 0}}, "all methods": {"on_each_member's_sign": {"agree": 2, "disagree": 0}, "on_each_pair's_order": {"agree": 1, "disagree": 0}}, "r²SCAN+rVV10 against rev-vdW-DF2": {"on_each_member's_sign": {"agree": 2, "disagree": 0}, "on_each_pair's_order": {"agree": 1, "disagree": 0}, "mean_difference": 0.11, "mean_absolute_difference_as_percent_of_the_mean_size": 6.2, "mean_absolute_difference_in_changes_between_members_as_percent_of_their_mean_size": 42.9}, "optB88-vdW against rev-vdW-DF2": {"on_each_member's_sign": {"agree": 2, "disagree": 0}, "on_each_pair's_order": {"agree": 1, "disagree": 0}, "mean_difference": -0.04, "mean_absolute_difference_as_percent_of_the_mean_size": 2.3, "mean_absolute_difference_in_changes_between_members_as_percent_of_their_mean_size": 28.6}, "RPBE against rev-vdW-DF2": {"on_each_member's_sign": {"agree": 2, "disagree": 0}, "on_each_pair's_order": {"agree": 1, "disagree": 0}, "mean_difference": -0.16, "mean_absolute_difference_as_percent_of_the_mean_size": 9.1, "mean_absolute_difference_in_changes_between_members_as_percent_of_their_mean_size": 100.0}}}, {"quantity": "the barrier, as the rise from the reactants to the highest of them, the top and the products, in eV", "methods_and_checks": ["Plane-wave PAW DFT. rev-vdW-DF2 made the structures and vibrations, from starts that learned potentials proposed, and r²SCAN+rVV10, optB88-vdW and RPBE are single points on those structures. optB88-vdW is close kin to rev-vdW-DF2, so their agreement shows little, and RPBE has no dispersion, so it binds large fragments too weakly. A star marks what is adsorbed. Each fragment is alone in its cell on a clean face, where a film that grows is crowded and rough. Energies are electronic, with no zero-point energy unless they say so. Against 15 barriers of small molecules on Ru, Rh, Ir and NiAl, derived from measurements (three are those of functionals that match molecular beams, one of them RPBE), the mean absolute error was 0.41 eV (46% of the mean size) in rev-vdW-DF2, 0.50 (55%) in r²SCAN+rVV10, 0.35 (39%) in optB88-vdW and 0.16 (18%) in RPBE. On average rev-vdW-DF2 put the 7 from the gas 0.56 eV (77%) too low, the 5 splittings on the surface 0.29 eV (31%) too low and the 3 recombinations 0.28 eV (22%) too high. In rev-vdW-DF2, 29 differences between them of over 0.2 eV (0.87 on average) were 58% off, and 86% had the right sign. So rev-vdW-DF2 missed our pass mark (0.2 eV and 25%, with differences under 50% off and 85% right in sign). RPBE met it. Trends between faces are barely tested. No measured case had a halogen, a precursor or a large ligand, or was on Mo or a silicide. In all 26 whole reactions that were checked against tabulated enthalpies (of metal halides, carbonyls and RuO₄), all four methods put the way from the gaseous precursor to the film too far uphill, by a mean 1.6 to 1.9 eV a molecule (47% to 57% of the mean size). Their spread doesn't show this error, and how it's shared among the steps is unknown."], "members": [{"member": "Mo(110)", "note": "Mo(PhEt)* has a ring that lies on the slab, and holds its Mo by only one carbon, so it's well on the way to splitting. ", "rev-vdW-DF2": 2.87, "r²SCAN+rVV10": 3.04, "optB88-vdW": 2.85, "RPBE": 2.9}, {"member": "Mo(321)", "note": "Mo(PhEt)* has a ring that lies on the slab, and holds its Mo by only one carbon, so it's well on the way to splitting. ", "rev-vdW-DF2": 2.45, "r²SCAN+rVV10": 2.6, "optB88-vdW": 2.37, "RPBE": 2.39}], "agreement": {"margin": 0.05, "all methods but RPBE": {"on_each_member's_sign": {"agree": 2, "disagree": 0}, "on_each_pair's_order": {"agree": 1, "disagree": 0}}, "all methods": {"on_each_member's_sign": {"agree": 2, "disagree": 0}, "on_each_pair's_order": {"agree": 1, "disagree": 0}}, "r²SCAN+rVV10 against rev-vdW-DF2": {"on_each_member's_sign": {"agree": 2, "disagree": 0}, "on_each_pair's_order": {"agree": 1, "disagree": 0}, "mean_difference": 0.16, "mean_absolute_difference_as_percent_of_the_mean_size": 6.0, "mean_absolute_difference_in_changes_between_members_as_percent_of_their_mean_size": 4.8}, "optB88-vdW against rev-vdW-DF2": {"on_each_member's_sign": {"agree": 2, "disagree": 0}, "on_each_pair's_order": {"agree": 1, "disagree": 0}, "mean_difference": -0.05, "mean_absolute_difference_as_percent_of_the_mean_size": 1.9, "mean_absolute_difference_in_changes_between_members_as_percent_of_their_mean_size": 14.3}, "RPBE against rev-vdW-DF2": {"on_each_member's_sign": {"agree": 2, "disagree": 0}, "on_each_pair's_order": {"agree": 1, "disagree": 0}, "mean_difference": -0.015, "mean_absolute_difference_as_percent_of_the_mean_size": 1.7, "mean_absolute_difference_in_changes_between_members_as_percent_of_their_mean_size": 21.4}}}]}